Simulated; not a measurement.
{"formula": "AgIn5Te8", "space_group": "P-42m", "property": "surface energy and band edges", "of": {"face": "(1 0 3)", "termination": "half a plane of AgIn, with 2 Te at 0.21 Å beneath it as cut"}, "method": {"name": "r²SCAN+rVV10 on a slab", "program": "dft", "known_error": "In our r²SCAN tests on ten faces, ionisation energies were 0.8 eV too low on average and up to 1.7 (MgO and ZnO), and seven faces' affinities 0.4 eV off on average and up to 1.2; the surface energy is untested."}, "notes": ["The band edges given are the crystal's own.", "The surface stress is rough: in our test on one face of a metal, it went from 0.8 to 1.9 N/m with the mesh and the thickness.", "The cut leaves half of one plane on each side, and a face that ends in a whole plane can have very different values.", "The cut breaks 4.3 In–Te (2.77 to 2.86 Å) and 1.4 Ag–Te (2.78 Å) bonds per nm², for the two new faces together.", "The slab is bare and stoichiometric. A learned potential (PET-OMat) chose its cut and starting positions, from which r²SCAN+rVV10 relaxed it, with its middle held. A reconstruction may have been missed.", "The remaining notes are on the crystal's structure and ground state.", "r²SCAN+rVV10 puts Cu's and Ag's filled d levels too high, so such a compound's gap is typically 0.6 to 1.1 eV too narrow, and can close.", "With spin–orbit coupling a gap in r²SCAN+rVV10 is usually too narrow, so it needn't be nearer the real one than the gap without."], "caution": "Some of these results are doubtful; see the notes after them.", "values": {"surface_energy_J_per_m2": 0.52, "ionisation_energy_eV": 5.17, "electron_affinity_eV": 4.43, "work_function_eV": 5.06, "gap_at_face_eV": 0.0, "tensile_surface_stress_averaged_over_directions_N_per_m": 0.2, "outer_atoms_move_out_from_slab_middle_A": {"Ag": -1.06, "In": -0.59}}, "structure": {"cell": {"a": 6.23, "c": 12.595}, "sites": [["Ag", "1a", 0, 0, 0], ["In", "1b", 0.5, 0.5, 0.5], ["In", "4m", 0, 0.5, 0.244], ["Te", "4n", 0.2232, 0.2232, 0.3877], ["Te", "4n", 0.2727, 0.2727, 0.8883]], "relaxed_in": "r²SCAN+rVV10", "starting_structure": "a calculated one from the Materials Project", "slab": {"atoms": 140, "thickness_A": 17.4, "surface_cell": {"a": 12.46, "b": 22.54, "gamma": 90.0}}}, "ground_state": {"method": "r²SCAN+rVV10", "program": "dft", "energy_above_hull_meV_per_atom": 0, "magnetic_order": "none"}, "notes_on_the_results": {"notes": ["Relaxing moves In atoms by up to 1.6 Å, so the values are of a face that has rearranged, and may no longer end as it was cut.", "The face has states of its own at the Fermi level. Moments or a larger reconstruction could open a gap and lower the energy.", "HSE06 wasn't run on this slab, and so gives no band edges, but it gives the crystal a gap of 1.10 eV.", "The values leave out spin–orbit coupling, which takes the crystal's gap from 0.74 to 0.55 eV, and can move both band edges.", "Another cut of this face gives 0.48 J/m²."]}, "run_times": {"this_property": ["The learned potential PET-OMat, first guess at the structure, which DFT may not use (14 atoms): 8 s on 4 vCPUs (AMD EPYC).", "The learned potential PET-OMat, screening and relaxations of candidate slabs, 3 runs (at most 128 atoms): from 64 s (1 face) to 8.1 min (12 faces) on 16 vCPUs, summing to 11 min.", "r²SCAN+rVV10 relaxation in a fixed cell, 9 runs (cell with vacuum): from 28 s (28 atoms, 8 k-points, 5 steps) to 8.8 min (140 atoms, 6 k-points, 8 steps) on 16 vCPUs (AMD EPYC), summing to 24 min.", "r²SCAN+rVV10 single point, 12 runs: from 16 s (28 atoms, 6 k-points, cell with vacuum) to 11 min (140 atoms, 15 k-points, cell with vacuum) on 16 vCPUs (AMD EPYC), summing to 22 min.", "r²SCAN+rVV10 single point, 3 runs: from 38 s (14 atoms, 70 k-points) to 52 s (14 atoms, 100 k-points) on 4 vCPUs (AMD EPYC), summing to 2.2 min.", "r²SCAN+rVV10 single point with band energies, 3 runs (cell with vacuum): from 88 s (42 atoms, 10 k-points, bands at 14 k-points) to 3.5 min (70 atoms, 10 k-points, bands at 10 k-points) on 16 vCPUs (AMD EPYC), summing to 6.7 min.", "r²SCAN+rVV10 single point with band energies (14 atoms, 75 k-points, bands at 1 k-point): 24 s on 4 vCPUs (AMD EPYC).", "r²SCAN+rVV10 single point with band energies (140 atoms, 15 k-points, bands at 9 k-points, cell with vacuum): 9.8 min on 32 vCPUs (AMD EPYC).", "HSE06 single point with band energies (14 atoms, 75 k-points, bands at 4 k-points): 53 s on 32 vCPUs (AMD EPYC).", "HSE06 single point (14 atoms, 75 k-points): 1.8 min on 32 vCPUs (AMD EPYC).", "HSE06 single point, 3 runs (cell with vacuum): from 76 s (28 atoms, 6 k-points) to 3.3 min (42 atoms, 3 k-points) on 16 vCPUs (AMD EPYC), summing to 6.5 min.", "Together these used 25 vCPU-hours.", "These runs were for 4 cuts of its faces together."]}}